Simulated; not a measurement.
{"formula": "LiTi3O6", "space_group": "Cm", "property": "relaxed structure and formation energy", "method": {"name": "r²SCAN+U (U = 1.4 eV on Ti)", "program": "dft", "known_error": "On oxides and halides with a U in our tests, it missed measured formation enthalpies by 0.03 eV per atom and volumes by 1% on average. Its competing phases and elements may have used any of our builds. Put on one zero, their energies agreed within 0.13 meV per atom in nine of ten, but about one magnetic run in fifty ended in another state."}, "notes": ["A learned potential took the relaxation's first steps, and DFT finished it. No distortion of lower symmetry was looked for, except any that an order of spins or orbitals brings, so the crystal may be unstable against one.", "The hull is built from a list of measured and predicted phases of these elements, in the same method. Most of those were relaxed by a learned potential and then loosely by DFT, which in a few left the potential's cell as it was.", "The energies of the metals with a U, and of O₂, F₂ and Cl₂, each have a shift that is fitted to measured formation enthalpies.", "A label such as Ti1 counts that element's sites, in the structure's order.", "The formation energy is relative to bcc Li, Ti's fitted energy and O₂'s fitted energy.", "The relaxed crystal is itself among the listed phases, one from the Materials Project.", "Its gap is called direct or indirect in the zone of the magnetic cell, which is twice as large as the crystal's primitive cell and folds its bands.", "In our tests on six oxides and oxyhalides of Ti or V with one d electron, the gap in r²SCAN with a U was 0.1 to 0.7 eV too narrow in three, but about 0.8 too wide in the three whose measured gaps are only 0.1 to 0.2 eV.", "r²SCAN+U can choose the wrong magnetic order, or give one to a crystal that really has none.", "A U can give moments to a compound with one d electron that really has none, as it does the metal SrVO₃, and VO₂, whose ions really pair."], "caution": "Some of these results are doubtful; see the notes after them.", "values": {"formation_energy_eV_per_atom": -3.139, "energy_above_hull_meV_per_atom": 5, "band_gap_eV": 0.56, "gap_is_direct": false, "least_direct_gap_eV": 0.76, "density_g_per_cm3": 3.92, "volume_Å3_per_atom": 10.44, "magnetic_order": "antiferromagnetic", "kind_of_order_is_decided_in_this_method": true, "net_moment_μB_per_formula_unit": 0.0, "dimensions_of_bonding": 3, "is_polar": true, "nearest_neighbours_Å": {"Ti–O": 1.83, "Li–O": 1.85}, "neighbours": {"Li": "4 O (1 at 1.85, 2 at 2.02 and 1 at 2.04 Å) [LiO₄, with angles of 88, 95, 121 and 133°]", "Ti1 and Ti2": "6 O at 1.83 to 2.11 Å [TiO₆ octahedron, uneven bonds, angles 77 to 103°]", "Ti3": "6 O at 2.02 to 2.07 Å [TiO₆ octahedron, angles 87 to 94°]", "O1 and O6": "1 Li at 1.85 to 2.04 Å and 3 Ti at 1.98 to 2.08 Å", "O2 and O5": "3 Ti at 1.84 to 2.04 Å", "O3": "3 Ti (1 at 1.83 and 2 at 2.07 Å)", "O4": "2 Li at 2.02 Å and 3 Ti (2 at 2.04 and 1 at 2.11 Å)"}, "shortest_distances_of_other_pairs_Å": {"Li–Ti": 2.73, "Li–Li": 2.98, "Ti–Ti": 2.98}, "lowest_mixture_of_other_formulas": [{"formula": "Li7Ti11O24", "space_group": "C2/m", "share_of_atoms": 0.6, "formation_energy_eV_per_atom": -3.071, "structure_is_from": "the Materials Project"}, {"formula": "Ti3O5", "space_group": "Cmc2_1", "share_of_atoms": 0.229, "formation_energy_eV_per_atom": -3.22, "structure_is_from": "our own calculations"}, {"formula": "TiO2", "space_group": "I4_1/amd", "share_of_atoms": 0.171, "formation_energy_eV_per_atom": -3.301, "structure_is_from": "the Materials Project"}], "energy_above_that_mixture_meV_per_atom": 5}, "structure": {"cell": {"a": 14.158, "b": 2.976, "c": 4.959, "beta": 92.81}, "sites": [["Li", "2a", 0, 0, 0], ["Ti", "2a", 0.1338, 0, 0.4153], ["Ti", "2a", 0.4355, 0, 0.469], ["Ti", "2a", 0.7815, 0, 0.9394], ["O", "2a", 0.011, 0, 0.6306], ["O", "2a", 0.2154, 0, 0.1379], ["O", "2a", 0.3552, 0, 0.748], ["O", "2a", 0.5552, 0, 0.2321], ["O", "2a", 0.6858, 0, 0.6237], ["O", "2a", 0.8866, 0, 0.2379]], "relaxed_in": "r²SCAN+U (U = 1.4 eV on Ti)", "before_relaxation": {"source": "a calculated one from the Materials Project", "space_group": "Cm", "cell": {"a": 14.243, "b": 2.963, "c": 5.003, "beta": 92.5}, "sites": [["Li", "2a", 0, 0, 0], ["Ti", "2a", 0.133, 0, 0.4144], ["Ti", "2a", 0.4382, 0, 0.4654], ["Ti", "2a", 0.7826, 0, 0.9352], ["O", "2a", 0.0148, 0, 0.6321], ["O", "2a", 0.2183, 0, 0.1189], ["O", "2a", 0.3558, 0, 0.7596], ["O", "2a", 0.5548, 0, 0.2251], ["O", "2a", 0.6906, 0, 0.6214], ["O", "2a", 0.8861, 0, 0.2392]]}}, "notes_on_the_results": {"notes": ["Through its 4 O, Li shares edges with 3 Ti, and corners with 2 Li (Li–O–Li 95°) and 6 Ti. Through its 6 O, Ti1 shares edges with 1 Li and 4 Ti, and corners with 3 Li and 4 Ti (Ti–O–Ti 130 to 133°). Through its 6 O, Ti2 shares edges with 2 Li and 4 Ti, and corners with 2 Li and 4 Ti (Ti–O–Ti 130 to 134°). Through its 6 O, Ti3 shares edges with 2 Ti, and corners with 1 Li and 8 Ti (Ti–O–Ti 130 to 134°).", "The Ti₃O₅ in the mixture lies 24 meV per atom below a measured form, which is in space group C2/m (COD 2310725).", "The TiO₂ in the mixture lies 8 meV per atom below its usual form, which is in space group P4_2/mnm (COD 9001681).", "Another structure of this formula, one from the Materials Project in space group Fddd, lies 19 meV per atom above the crystal.", "Against the structure on which the magnetic orders were first compared, the lowest one's relaxation shifts atoms by up to 0.06 Å.", "Occupations of the d shells' natural orbitals, out of 1 for each spin, with U = 1.4 eV on Ti: Ti1, 0.30, 0.29, 0.19, 0.17, 0.14 in both spins; Ti2, 0.30, 0.29, 0.19, 0.17, 0.14 in both spins; Ti3, majority 0.91, 0.24, 0.21, 0.11, 0.10 and minority 0.22, 0.20, 0.11, 0.09 × 2.", "The electrons with a U may settle in several states, and this is the lowest that a search found in this cell."]}, "run_times": {"relaxation_and_ground_state": ["The learned potential PET-MAD, first guess at the structure, which DFT may not use (10 atoms): 9 s on 4 vCPUs (AMD EPYC).", "r²SCAN+U single point, 8 runs (10 atoms): from 21 s (288 k-points, light settings) to 45 s (288 k-points, spin-polarised, light settings) on 4 vCPUs (Intel Xeon), summing to 4.3 min.", "r²SCAN+U single point, 15 runs (spin-polarised): from 5 s (10 atoms, 320 k-points, light settings) to 3.5 min (20 atoms, 245 k-points) on 16 vCPUs, summing to 14 min.", "r²SCAN+U search for the lowest filling of the orbitals, 2 runs (spin-polarised, light settings): 70 s (10 atoms, 25 k-points) and 1.7 min (20 atoms, 18 k-points) on 4 vCPUs (Intel Xeon).", "r²SCAN+U relaxation, 2 runs (spin-polarised): 54 s (10 atoms, 400 k-points, 16 steps) and 12 min (20 atoms, 245 k-points, 12 steps) on 16 vCPUs (Intel Xeon).", "r²SCAN+U single point, 2 runs (spin-polarised, light settings): 3.1 min (40 atoms, 72 k-points) and 8.3 min (20 atoms, 144 k-points) on 16 vCPUs (Intel Xeon).", "r²SCAN+U single point with band energies, 2 runs (20 atoms, 245 k-points, spin-polarised): 31 s (bands at 54 k-points) and 87 s (bands at 342 k-points) on 16 vCPUs.", "Together these used 11 vCPU-hours."]}}